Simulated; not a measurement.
{"formula": "LaGaO2S", "space_group": "P4mm", "property": "spin–orbit splittings at the band edges", "method": {"name": "r²SCAN with spin–orbit coupling", "program": "dft", "known_error": "In our tests on 11 semiconductors with no atom heavier than tellurium, r²SCAN's split-off energies were typically 5% under the measured ones (in Carrier and Wei, arXiv:cond-mat/0403409), while its gaps are usually too narrow, and its spin splittings have had only one test against measurement (Sakano et al., arXiv:1205.3005)."}, "notes": ["The bands, and so the gap, were made self-consistent with spin–orbit coupling, with no atom moved.", "The remaining notes are on the crystal's structure and ground state.", "The gap in r²SCAN is typically 20 to 30% too narrow, by our tests."], "structure": {"cell": {"a": 3.858, "c": 5.664}, "sites": [["La", "1a", 0, 0, 0], ["Ga", "1b", 0.5, 0.5, 0.3632], ["O", "2c", 0.5, 0, 0.2541], ["S", "1b", 0.5, 0.5, 0.7605]], "relaxed_in": "r²SCAN", "starting_structure": "a calculated one from the Open Quantum Materials Database"}, "values": {"r²SCAN_gap_without_the_coupling_eV": 1.83, "r²SCAN_gap_with_the_coupling_eV": 1.77, "valence_top_at": "Γ", "conduction_bottom_at": "Γ", "valence_spin_splitting_meV": 0, "valence_spin_splitting_coefficient_α_eV_Å": "under 0.05", "conduction_spin_splitting_meV": 0, "conduction_spin_splitting_coefficient_α_eV_Å": "under 0.05"}, "ground_state": {"method": "r²SCAN", "program": "dft", "energy_above_hull_meV_per_atom": 80, "magnetic_order": "none"}, "notes_on_the_results": {"notes": ["Without the coupling, neither edge is a threefold level that lies clear of the other bands, so no split-off energy is given.", "Spins at the valence edge: the band's two branches lie within 1 meV of each other. Near Γ they have no splitting that is linear in k, or one with a coefficient under 0.05 eV Å.", "Spins at the conduction edge: the band's two branches lie within 1 meV of each other. Near Γ they have no splitting that is linear in k, or one with a coefficient under 0.05 eV Å. The fit gives about 0.021, which is too small to be resolved here."]}, "run_times": {"this_property": ["r²SCAN+SOC single point with band energies (5 atoms, 100 k-points, with a search for the band edges over many further k-points): 10 s on 16 vCPUs (AMD EPYC)."]}}